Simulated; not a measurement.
{"formula": "Tl3LaNp2S6", "space_group": "C2/m", "property": "refractive index and optical absorption", "method": {"name": "r²SCAN+rVV10 by independent particles, moved to HSE06's gap, without excitons, local fields, phonons or spin–orbit coupling", "program": "dft", "known_error": "We have no test on magnets, and in our tests on 54 other crystals with direct gaps over 1.2 eV, it missed the refractive index measured below the gap by 3% on average."}, "notes": ["Spin–orbit coupling, which is left out, splits a partly filled f shell, and may change the gap and this spectrum markedly.", "The onsets share the error of HSE06's gap. We have no test on such magnets, and in our tests on four magnetic dioxides of actinides HSE06 missed the measured gap by 0.3 eV on average.", "The remaining notes are on the crystal's structure and ground state.", "A partly filled 5f shell has several states in r²SCAN, and a calculation can end in one that is up to 0.1 eV per atom above the lowest, with another gap and another ranking of the magnetic orders.", "The ground state's moments on neptunium are the spins alone, without the orbital moments that spin–orbit coupling brings. The real moments on neptunium, and their order, may be quite different, or they may vanish.", "r²SCAN puts the filled 5f levels of neptunium too high and the empty ones too low, so the real gap may be much wider than r²SCAN's.", "With spin–orbit coupling a gap in r²SCAN+rVV10 is usually too narrow, so it needn't be nearer the real one than the gap without.", "r²SCAN+rVV10 can choose the wrong magnetic order, or give one to a crystal that really has none."], "values": {"refractive_index_at_long_wavelengths": 2.67, "electronic_permittivity": 7.11, "refractive_index_at_589_nm": 3.1, "refractive_index_at_589_nm_by_polarisation": {"perpendicular to the ab plane": 2.77, "at 30° from a": 3.13, "at 30° from b": 3.36}, "birefringence_at_long_wavelengths": 0.173, "birefringence_at_589_nm": 0.586, "abbe_number": null, "onset_of_direct_absorption_at_1_per_μm_eV": 2.3, "onset_above_band_gap_eV": 0.07, "onset_of_direct_absorption_at_10_per_μm_eV": 2.36, "direct_absorption_at_589_nm_per_μm": 0, "efficiency_of_an_ideal_solar_cell_0.5_μm_thick_by_direct_absorption_percent": 16.0}, "structure": {"cell": {"a": 7.211, "b": 12.481, "c": 7.755, "beta": 108.03}, "sites": [["Tl", "2a", 0, 0, 0], ["Tl", "4g", 0, 0.3341, 0], ["La", "2d", 0, 0.5, 0.5], ["Np", "4h", 0, 0.1667, 0.5], ["S", "4i", 0.2268, 0, 0.7032], ["S", "8j", 0.2391, 0.3294, 0.7054]], "relaxed_in": "r²SCAN+rVV10", "starting_structure": "a calculated one from the Alexandria database"}, "ground_state": {"method": "r²SCAN+rVV10", "program": "dft", "energy_above_hull_meV_per_atom": 13, "magnetic_order": "antiferromagnetic"}, "notes_on_the_results": {"notes": ["Every transition is moved up by 0.86 eV, which makes the least direct gap 2.29 eV, as in HSE06. The band gap in HSE06 is 2.23 eV, and without phonons nothing is absorbed between the two.", "The transition across r²SCAN+rVV10's least direct gap is weak: its Kane energy 2|p|²/m is 0.01 eV, as a mean over polarisations. The first transition at that point whose mean Kane energy is 1 eV or more lies 2.47 eV higher. But absorption is strong just above that gap, so the transition across the least direct gap doesn't describe the edge.", "Some polarisation reaches 1 per μm at 2.29 eV, and at 2.39 eV all of them do, a spread of 0.11 eV. The first polarisation lies at 44° from a and the last nearly perpendicular to the ab plane, 88° apart.", "Up to 9 eV, the mean ε₂, smoothed by 0.1 eV, has peaks of 5.0 at 2.5 eV and 12 at 5.3 eV.", "The mean index rises by 0.0708 from 656 to 486 nm, for an Abbe number of 29.7, which doesn't count, since the crystal absorbs at or near those wavelengths.", "Sunlight (AM1.5G) offers 10.1 mA/cm² above the band gap of 2.23 eV, of which a film 500 nm thick on a mirror, with no reflection at its front, absorbs 9.0 by direct transitions. With only the radiative loss of a perfect absorber with that gap, a film's efficiency would be 16.0%.", "In a magnet one shift for all transitions is crude, and those within an ion's own shell, which colour many such crystals, are missing. Its magnetic order, with its orbitals, has less symmetry than the given structure, and so adds to any difference between polarisations. Domains, or warmth, would average that part out. With Tl and Np, spin–orbit coupling could lower the edge by anything from almost nothing to about 1.2 eV, and no value from this spectrum is corrected for that. If p, d or f levels of Tl and Np form a band edge, spin–orbit coupling mixes them, which can brighten a weak or forbidden transition, though not one that parity forbids, and can shrink the spread between polarisations. r²SCAN+rVV10 misplaces the f levels of La and Np, so the transitions from or to them are unreliable."]}, "run_times": {"this_property": ["HSE06 single point with band energies, 2 runs (24 atoms, 12 k-points, bands at 9 k-points, spin-polarised): 19 to 22 min each on 32 vCPUs (Intel Xeon).", "PBEsol+U single point, with its SCF unconverged (24 atoms, 4 k-points, spin-polarised): 2.6 min on 4 vCPUs (Intel Xeon).", "PBEsol+U single point, 2 runs (24 atoms, 4 k-points, spin-polarised): 24 s to 10 min each on 4 vCPUs (Intel Xeon).", "PBEsol+U search for the lowest filling of the orbitals (24 atoms, 4 k-points, spin-polarised, light settings): 2.0 min on 4 vCPUs (Intel Xeon).", "r²SCAN+rVV10 single point with independent-particle optics, 2 runs (24 atoms, 72 k-points, spin-polarised): 7.7 min (1 k-point for the optics, 109 empty bands) and 86 min (190 empty bands, k·p interpolation between the k-points) on 16 vCPUs (Intel Xeon).", "Together these used 48 vCPU-hours."]}}